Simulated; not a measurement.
{"series": "Binding of C₆H₅N₃, to give In(III) with n × benzotriazole, at a net charge of +3", "what_changes": "the number of ligands, n", "about": "These values are gathered from the members' own records, and the series may have further members that aren't given here. A pair of members is compared in the methods that have both. The methods disagree on it if two put it in opposite orders, each by more than any stated margin, and it's otherwise too close to tell if one is within that margin. Signs are counted likewise. A percentage is null where the mean size is within the margin. Agreement between methods doesn't show that they're right.", "quantities": [{"quantity": "log₁₀ K of binding, with 12 outer waters", "methods_and_checks": ["Single points in def2-TZVPD and SMD water, with any CCSD(T) in a local approximation (DLPNO) and near its basis limit, on B3LYP-D4's structures and vibrations of the lowest forms that a learned potential proposed, at 25 °C. Any CCSD(T) has ωB97M-V's outer waters. All methods share their arrangements, which scatter by about 6 kJ/mol a solute, so small differences between members may be chance. Against 553 binding constants that were measured, or follow from measured constants, ωB97M-V's values with 12 outer waters were 2.5 powers of ten off on average (50% of their mean size), with a mean error of +1.8. The other methods' average misses were: PBE0-D3(BJ) 3.3, r²SCAN-D4 2.9, CCSD(T) 2.5 (on 131). Between like-charged cases that differ only in the ion or the ligand, the 2741 changes were off by 67% of their measured mean size, and 92% of the 1754 of a power of ten or more had the right sign. Within one oxidation state, the 2708 changes were off by 67% of their measured mean size, and 92% of the 1736 of a power of ten or more had the right sign. The check of ωB97M-V, whose marks were 2 powers of ten, 50% and 85%, was missed."], "members": [{"member": "n = 1", "note": "[In(H₂O)₆]³⁺ + C₆H₅N₃ ⇌ [In(C₆H₅N₃)(H₂O)₅]³⁺ + H₂O.", "ωB97M-V": 0.9, "PBE0-D3(BJ)": 0.7, "r²SCAN-D4": 0.5}, {"member": "n = 2", "note": "[In(C₆H₅N₃)(H₂O)₅]³⁺ + C₆H₅N₃ ⇌ [In(C₆H₅N₃)₂(H₂O)₄]³⁺ + H₂O.", "ωB97M-V": 2.3, "PBE0-D3(BJ)": 1.8, "r²SCAN-D4": 1.1}], "agreement": {"margin": 0.5, "all methods": {"on_each_member's_sign": {"agree": 1, "disagree": 0, "too_close_to_tell": 1}, "on_each_pair's_order": {"agree": 1, "disagree": 0}}, "PBE0-D3(BJ) against ωB97M-V": {"on_each_member's_sign": {"agree": 2, "disagree": 0}, "on_each_pair's_order": {"agree": 1, "disagree": 0}, "mean_difference": -0.35, "mean_absolute_difference_as_percent_of_the_mean_size": 21.9, "mean_absolute_difference_in_changes_between_members_as_percent_of_their_mean_size": 21.4}, "r²SCAN-D4 against ωB97M-V": {"on_each_member's_sign": {"agree": 1, "disagree": 0, "too_close_to_tell": 1}, "on_each_pair's_order": {"agree": 1, "disagree": 0}, "mean_difference": -0.8, "mean_absolute_difference_as_percent_of_the_mean_size": 50.0, "mean_absolute_difference_in_changes_between_members_as_percent_of_their_mean_size": 57.1}}}, {"quantity": "log₁₀ K of binding, with no outer waters", "methods_and_checks": ["Single points in def2-TZVPD and SMD water, with any CCSD(T) in a local approximation (DLPNO) and near its basis limit, on B3LYP-D4's structures and vibrations of the lowest forms that a learned potential proposed, at 25 °C. Each species' form was chosen by ωB97M-V, allowing for outer waters, and so needn't be its lowest without them, or in another method. Against 553 binding constants that were measured, or follow from measured constants, ωB97M-V's values with no outer waters were 9.3 powers of ten off on average (185% of their mean size), with a mean error of +9.3. The other methods' average misses were: PBE0-D3(BJ) 10.0, r²SCAN-D4 10.1, LC-ωPBE-D3(BJ) 10.4, CCSD(T) 9.1 (on 188). Between like-charged cases that differ only in the ion or the ligand, the 2741 changes were off by 121% of their measured mean size, and 93% of the 1754 of a power of ten or more had the right sign. Within one oxidation state, the 2708 changes were off by 120% of their measured mean size, and 93% of the 1736 of a power of ten or more had the right sign. The check of ωB97M-V, whose marks were 2 powers of ten, 50% and 85%, was missed."], "members": [{"member": "n = 1", "note": "[In(H₂O)₆]³⁺ + C₆H₅N₃ ⇌ [In(C₆H₅N₃)(H₂O)₅]³⁺ + H₂O.", "ωB97M-V": 0.4, "PBE0-D3(BJ)": 1.2, "r²SCAN-D4": 0.4, "LC-ωPBE-D3(BJ)": 1.6}, {"member": "n = 2", "note": "[In(C₆H₅N₃)(H₂O)₅]³⁺ + C₆H₅N₃ ⇌ [In(C₆H₅N₃)₂(H₂O)₄]³⁺ + H₂O.", "ωB97M-V": 1.3, "PBE0-D3(BJ)": 1.7, "r²SCAN-D4": 0.9, "LC-ωPBE-D3(BJ)": 2.5}], "agreement": {"margin": 0.5, "all methods": {"on_each_member's_sign": {"agree": 1, "disagree": 0, "too_close_to_tell": 1}, "on_each_pair's_order": {"agree": 0, "disagree": 0, "too_close_to_tell": 1}}, "PBE0-D3(BJ) against ωB97M-V": {"on_each_member's_sign": {"agree": 1, "disagree": 0, "too_close_to_tell": 1}, "on_each_pair's_order": {"agree": 0, "disagree": 0, "too_close_to_tell": 1}, "mean_difference": 0.6, "mean_absolute_difference_as_percent_of_the_mean_size": 70.6, "mean_absolute_difference_in_changes_between_members_as_percent_of_their_mean_size": 44.4}, "r²SCAN-D4 against ωB97M-V": {"on_each_member's_sign": {"agree": 1, "disagree": 0, "too_close_to_tell": 1}, "on_each_pair's_order": {"agree": 0, "disagree": 0, "too_close_to_tell": 1}, "mean_difference": -0.2, "mean_absolute_difference_as_percent_of_the_mean_size": 23.5, "mean_absolute_difference_in_changes_between_members_as_percent_of_their_mean_size": 44.4}, "LC-ωPBE-D3(BJ) against ωB97M-V": {"on_each_member's_sign": {"agree": 1, "disagree": 0, "too_close_to_tell": 1}, "on_each_pair's_order": {"agree": 1, "disagree": 0}, "mean_difference": 1.2, "mean_absolute_difference_as_percent_of_the_mean_size": 141.2, "mean_absolute_difference_in_changes_between_members_as_percent_of_their_mean_size": 0.0}}}, {"quantity": "the product's shortest bond from the centre to that ligand, in Å", "methods_and_checks": ["B3LYP-D4 in C-PCM water, with no outer waters. Each species' form was chosen by ωB97M-V, allowing for outer waters, and so needn't be its lowest without them, or in another method."], "members": [{"member": "n = 1", "note": "In [In(C₆H₅N₃)(H₂O)₅]³⁺.", "B3LYP-D4": 2.195}, {"member": "n = 2", "note": "In [In(C₆H₅N₃)₂(H₂O)₄]³⁺.", "B3LYP-D4": 2.211}]}]}